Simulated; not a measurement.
{"formula": "La7AgMn8O24", "space_group": "Pm-3m", "property": "magnetic moments under pressure", "method": {"name": "r²SCAN+U (U = 1.7 eV on Mn), from cells of slightly less and more volume with the shape and atoms relaxed, at 0 K", "program": "dft", "known_error": "In our tests of r²SCAN on three strongly magnetic metals, the net moment's fall with pressure was within 12% of the measured one in two of them, but three times too small in YFe₂, and in 29 crystals whose d ln m/d ln V was 1 or more, another meta-GGA found no magnetic order in half, and typically differed by a factor of two in the rest."}, "notes": ["The remaining notes are on the crystal's structure and ground state.", "The search of magnetic orders also led to another form, with space group P4/mmm and 11.72 Å³ per atom, which is 3 meV per atom lower.", "r²SCAN+U can choose the wrong magnetic order, or give one to a crystal that really has none."], "caution": "Some of these results are doubtful; see the notes after them.", "structure": {"cell": {"a": 7.76}, "sites": [["Ag", "1a", 0, 0, 0], ["La", "1b", 0.5, 0.5, 0.5], ["La", "3c", 0, 0.5, 0.5], ["La", "3d", 0.5, 0, 0], ["Mn", "8g", 0.2487, 0.2487, 0.2487], ["O", "12i", 0, 0.2598, 0.2598], ["O", "12j", 0.5, 0.2519, 0.2519]], "relaxed_in": "r²SCAN+U (U = 1.7 eV on Mn)", "starting_structure": "a calculated one from the Open Quantum Materials Database"}, "values": {"log_moment_slope_with_log_volume": 0.33, "hydrostatic_bulk_modulus_GPa": 189}, "ground_state": {"method": "r²SCAN+U", "program": "dft", "energy_above_hull_meV_per_atom": 27, "magnetic_order": "ferromagnetic"}, "notes_on_the_results": {"notes": ["With 2% less and more volume (steps of 0.02 in ln V), and the shape and atoms relaxed, in the same magnetic order, the pressure changes by +3.96 and −3.61 GPa, which is a bulk modulus of 189 GPa.", "The integral of the spin density's size, which is 0.82 μB per atom, changes by −0.64% when squeezed and by +0.69% when stretched, so d ln m/d ln V is 0.33. The net moment doesn't change.", "Its elastic constants didn't settle whether the structure is mechanically stable, and these results are for it with its symmetry kept.", "The remaining notes are on the crystal's structure and ground state.", "The Mn ions lie on a symmetry axis and, by a rough count from the net moment, may have their d level partly filled, and no run started from a Jahn–Teller distortion that alternates from ion to ion. So r²SCAN+U could have missed a gap that needs such a distortion, or an order of the orbitals or charges.", "The crystal comes out as a metal with its U, which suits insulators: a U favours moments, and an order of charges or orbitals that would open a gap can be missed."]}, "run_times": {"this_property": ["r²SCAN+U relaxation in a fixed cell, 3 runs (40 atoms, 256 k-points, spin-polarised): from 44 s (2 steps) to 2.2 min (4 steps) on 16 vCPUs, summing to 4.1 min."]}}